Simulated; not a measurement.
{"step": "MoCl5* + SiI3* → MoCl4* + SiClI3*", "face": "Mo₅Si₃(110)", "about": "Part of a network of reactions for the thermal atomic layer deposition of Mo5Si3 on itself. The slab was cut from the crystal at rev-vdW-DF2's lattice (a = 9.661, c = 4.905 Å), and is 6.8 Å thick, with its lowest 39% of atoms held and Si outermost. In rev-vdW-DF2 it had the lowest surface energy of 18 endings of 3 low-index faces that aren't polar, each in its smallest cell, at chemical potentials midway between those of the film's equilibria with its two neighbouring solids. In rev-vdW-DF2's tests of this slab with Cl, CO and an adatom, a finer k-mesh than the energies' moved an energy of adsorption by up to 0.01 eV (0.7%), a wider cell (where the site was the same) by 0.010 eV (0.5%), and more held layers by 0.11 eV (5.8%), where the percentages are of those energies' mean size.", "method": "Plane-wave PAW DFT in our DFT code. rev-vdW-DF2 made the structures and vibrations, from starts that learned potentials proposed, and r²SCAN+rVV10, optB88-vdW and RPBE are single points on those structures. optB88-vdW is close kin to rev-vdW-DF2, so their agreement shows little, and RPBE has no dispersion, so it binds large fragments too weakly. A star marks what is adsorbed. Each fragment is alone in its cell on a clean face, where a film that grows is crowded and rough. Energies are electronic, with no zero-point energy unless they say so. The slab is Mo50Si40, with its lowest 35 atoms held, in a cell of 1.68 nm² by 22.5 Å, with a dipole correction. Its k-mesh is 2×2 shifted for structures and 3×3 shifted for energies, which are extrapolated from a Gaussian smearing of 0.2 eV. Each energy had a search for lower electronic states. rev-vdW-DF2's also tested for a magnet, and the other methods have spin only where it found one. Wavenumbers are with the slab held still, so by the reduced mass the stretch of a bond to one of its atoms is too low, by up to about half where that atom is much the lighter. Reactants and products are each at their lowest found, and apart, from runs that aren't among those timed here. For a metal complex that any cycle doses, a whole silane, H2, O2, O3 and N2O, that is only among the forms in which it lands from the gas. Atoms count as bonded within 1.22 times the sum of their covalent radii plus 0.1 Å, and hollows of different stacking aren't told apart.", "search": "The learned potential PET-MAD began 36 scans and 80 guesses with the bonds half made, and refined the lowest, which it also tried at 24 other places. Another learned potential climbed from 32 copies of the lowest tops. DFT tried 1 of the lowest paths, and a lower one may exist. Moves between sites and conformers are taken to be faster than the step. One calculator jumped between all these structures, which is the likely cause of any warning on its trajectory's energy.", "known_errors": ["Against 15 barriers of small molecules on Ru, Rh, Ir and NiAl, derived from measurements (three are those of functionals that match molecular beams, one of them RPBE), the mean absolute error was 0.41 eV (46% of the mean size) in rev-vdW-DF2, 0.50 (55%) in r²SCAN+rVV10, 0.35 (39%) in optB88-vdW and 0.16 (18%) in RPBE. On average rev-vdW-DF2 put the 7 from the gas 0.56 eV (77%) too low, the 5 splittings on the surface 0.29 eV (31%) too low and the 3 recombinations 0.28 eV (22%) too high. In rev-vdW-DF2, 29 differences between them of over 0.2 eV (0.87 on average) were 58% off, and 86% had the right sign. So rev-vdW-DF2 missed our pass mark (0.2 eV and 25%, with differences under 50% off and 85% right in sign). RPBE met it. Trends between faces are barely tested. No measured case had a halogen, a precursor or a large ligand, or was on Mo or a silicide.", "In all 26 whole reactions that were checked against tabulated enthalpies (of metal halides, carbonyls and RuO₄), all four methods put the way from the gaseous precursor to the film too far uphill, by a mean 1.6 to 1.9 eV a molecule (47% to 57% of the mean size). Their spread doesn't show this error, and how it's shared among the steps is unknown.", "A random 162 steps were searched again on PET-MAD alone, about three times as hard and from another seed. In rev-vdW-DF2 its top was over 0.1 eV lower (about 14% of a typical barrier) in 24, and that much higher in 11. Only 10 of the lower ones were converged saddles that lead to the products, and those were at most 0.5 eV lower.", "As a test of the program alone, VASP made r²SCAN+rVV10 single points on the same structures for 1099 steps of smaller fragments without spin. Its barriers differed from our DFT code's by a mean 0.004 eV (0.6% of their mean size), and by at most 0.03."], "outcome": "The top is a saddle that was converged on DFT's forces, with a negative curvature along its mode. DFT relaxations from its two sides gave the structures before and after it. Those could stop at 0.05 eV/Å, so either may be a shelf and no true minimum.", "top_above_the_reactants_eV": {"rev-vdW-DF2": 0.96, "r²SCAN+rVV10": 0.83, "optB88-vdW": 0.91, "RPBE": 0.72, "range": "0.24 eV, 28% of their mean size (0.13 eV without RPBE)"}, "reaction_energy_eV": {"rev-vdW-DF2": -0.81, "r²SCAN+rVV10": -0.93, "optB88-vdW": -0.84, "RPBE": -1.06, "range": "0.25 eV, 27% of their mean size (0.12 eV without RPBE)", "signs": "agree"}, "rates": {"about": "By transition-state theory, at kT/h over the highest in free energy of the top and the two sides, with no tunnelling, diffusion or count of equivalent paths. Where two fragments meet, a constant is per site, and is to be multiplied by both coverages. The adsorbate's atoms vibrate harmonically on a rigid slab, with imaginary modes and those under 50 cm⁻¹ raised to that, which understates the entropy of what is loosely bound.", "°C": [200, 300, 400], "forward": {"rev-vdW-DF2_zero_point_change_to_the_top_eV": 0.01, "rev-vdW-DF2_prefactor_over_the_top_at_300_°C_per_s": "2.1e+12", "log10_rate_constant_per_s": {"rev-vdW-DF2": [2.0, 3.8, 5.0], "r²SCAN+rVV10": [3.4, 4.9, 6.0], "optB88-vdW": [2.5, 4.2, 5.4], "RPBE": [4.6, 5.9, 6.8], "range": [2.6, 2.1, 1.8], "range_without_RPBE": [1.4, 1.1, 1.0]}}, "backward": {"rev-vdW-DF2_zero_point_change_to_the_top_eV": 0.01, "rev-vdW-DF2_prefactor_over_the_top_at_300_°C_per_s": "7.9e+11", "log10_rate_constant_per_s": {"rev-vdW-DF2": [-7.0, -3.7, -1.4], "r²SCAN+rVV10": [-6.9, -3.6, -1.3], "optB88-vdW": [-6.8, -3.6, -1.3], "RPBE": [-7.1, -3.8, -1.5], "range": [0.3, 0.2, 0.2], "range_without_RPBE": [0.2, 0.1, 0.1]}}}, "in_rev-vdW-DF2": {"apart": {"MoCl5*": "Mo to 3 Mo and 3 Si; Cl to 1 Si (×2); Cl to 2 Mo (×2)", "SiI3*": "I to 2 Mo (×2); Si to 1 Si", "MoCl4*": "Mo to 3 Mo and 3 Si; Cl to 1 Si; Cl to 2 Mo (×2)", "SiClI3*": "Si to 1 Si; I to 2 Mo (×2)"}, "along_the_path": {"before": {"eV_against_the_top_on_the_structures_mesh": -0.11, "parting_Mo1–Cl5_Å": 2.48, "forming_Cl5–Si8_Å": 3.42, "bonded": "Mo to 3 Mo and 3 Si; Cl to 1 Si (×2); Cl to 2 Mo (×2); Si to 1 Mo and 1 Si; I to 2 Mo and 1 Si"}, "top": {"eV_against_the_top_on_the_structures_mesh": 0.0, "parting_Mo1–Cl5_Å": 2.48, "forming_Cl5–Si8_Å": 3.2, "bonded": "Mo to 3 Mo and 3 Si; Cl to 1 Si (×2); Cl to 2 Mo (×2); Si to 1 Mo and 1 Si; I to 2 Mo"}, "after": {"eV_against_the_top_on_the_structures_mesh": -1.41, "parting_Mo1–Cl5_Å": 4.69, "forming_Cl5–Si8_Å": 2.07, "bonded": "Mo to 3 Mo and 3 Si; Cl to 1 Si; Cl to 2 Mo (×2); Si to 1 Si; I to 2 Mo"}}, "at_the_top": {"bonds_to_the_slab_Å": {"Mo1–Si(s)": [2.61, 2.65, 2.7], "Mo1–Mo(s)": [3.19, 3.3, 3.42], "Cl2–Si(s)": [2.28], "Cl3–Mo(s)": [2.47, 2.53], "Cl5–Si(s)": [2.34], "Cl6–Mo(s)": [2.46, 2.52], "Si8–Si(s)": [2.34], "Si8–Mo(s)": [2.97], "I9–Mo(s)": [2.83, 2.94]}, "own_bonds_Å": {"Mo1–Cl2": 2.58, "Mo1–Cl3": 2.59, "Mo1–Cl4": 2.37, "Mo1–Cl5": 2.48, "Mo1–Cl6": 2.55, "I7–Si8": 2.49, "Si8–I9": 2.76, "Si8–I10": 2.52}, "bader_charge_e": -1.9, "bader_charges_e": {"Mo1": 1.08, "Cl2": -0.59, "Cl3": -0.52, "Cl4": -0.51, "Cl5": -0.58, "Cl6": -0.52, "I7": -0.38, "Si8": 0.72, "I9": -0.26, "I10": -0.35}, "work_function_eV": {"clean": 4.94, "with_it": 5.12}, "d_band_centre_of_the_bonded_atoms_when_clean_eV": -0.33, "largest_move_of_a_slab_atom_Å": 0.2, "wavenumbers_cm-1": "11 25 38 46 58 60 68 73 82 97 101 116 130 138 145 157 163 175 182 202 208 216 227 247 266 272 284 320 331 336", "structure_Å": "Mo1 0.00 0.00 1.20; Cl2 -2.22 0.74 2.28; Cl3 2.59 -0.09 1.15; Cl4 0.40 -0.82 3.38; Cl5 0.59 2.11 2.35; Cl6 -1.25 -2.23 1.13; I7 3.30 4.77 3.71; Si8 1.75 5.05 1.78; I9 2.26 7.74 1.52; I10 -0.60 5.45 2.62; Mo(s) -0.44 0.99 -2.05; Si(s) 0.72 -1.15 -1.04; Mo(s) -2.07 -1.17 -0.92; Mo(s) 2.23 1.20 -0.92; Si(s) 0.09 2.46 0.08; Si(s) -2.02 1.32 0.08; Mo(s) 3.56 -1.14 -0.94; Mo(s) -0.74 -3.56 -0.95; Mo(s) 2.40 6.11 -0.91; Si(s) 2.34 3.58 0.06; Mo(s) 1.04 8.43 -0.93"}}, "notes": ["Whatever has over nine atoms other than H is in a wider cell than the rest. Each energy is taken against its own cell's clean slab.", "Past the top further bonds part, to give MoCl4* + SiClI2* + I*, so the path doesn't end at the equation's products, and any backward rate follows only from detailed balance."], "doubts": ["Some of these results are doubtful; see the notes after them."], "notes_on_the_results": {"doubts": ["MoCl4* is 0.79 eV higher in rev-vdW-DF2 in the lowest pose found with no bond past the usual limit.", "On a rigid slab the saddle has no imaginary mode, so its lowest one is left out of the rates."]}, "run_times": ["a search for a fragment's poses with the learned potential PET-MAD (96 atoms): 3,224 s on 16 vCPUs (Intel Xeon).", "a search for a step's saddles with the learned potential PET-MAD (100 atoms): 3,717 s on 16 vCPUs (Intel Xeon).", "rev-vdW-DF2 search for a saddle and its ends in our DFT code, with the learned potential PET-MAD choosing the steps, 2 runs (100 atoms): 251 to 2,110 s each on 16 vCPUs (AMD EPYC, Intel Xeon).", "rev-vdW-DF2 relaxation of a slab in our DFT code (90 atoms): 49 s on 16 vCPUs (AMD EPYC).", "rev-vdW-DF2 single point on a slab in our DFT code, with a search for lower electronic states, 3 runs (90 to 100 atoms): 34 to 1,049 s each on 16 vCPUs (Intel Xeon).", "r²SCAN+rVV10 single point on a slab in our DFT code, with a search for lower electronic states, 2 runs (90 to 100 atoms): 241 to 953 s each on 16 vCPUs (AMD EPYC, Intel Xeon).", "optB88-vdW single point on a slab in our DFT code, with a search for lower electronic states, 2 runs (90 to 100 atoms): 80 to 182 s each on 16 vCPUs (AMD EPYC, Intel Xeon).", "RPBE single point on a slab in our DFT code, with a search for lower electronic states, 2 runs (90 to 100 atoms): 139 to 199 s each on 16 vCPUs (Intel Xeon).", "searches for saddles and their ends with a learned potential, and not DFT (100 atoms): 30 s on one shared H100.", "rev-vdW-DF2 force constants of an adsorbate by finite differences in our DFT code, 2 runs (100 atoms): 568 to 1,025 s each on 16 vCPUs (AMD EPYC, Intel Xeon)."]}